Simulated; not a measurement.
{"formula": "HgBi2", "space_group": "I4/mmm", "property": "relaxed structure and formation energy", "method": {"name": "r²SCAN+rVV10", "program": "dft"}, "notes": ["The values with spin–orbit coupling rest on a further run, with no atom moved. All the others leave it out.", "The hull is built from a list of measured and predicted phases of these elements, in the same method. Most of those were relaxed by a learned potential and then loosely by DFT, which in a few left the potential's cell as it was.", "Without spin–orbit coupling, which lowers free atoms of Tl, Pb, Bi and Po, the cohesive energy is too high.", "The states at the Fermi level are averaged over about 0.1 eV."], "values": {"formation_energy_eV_per_atom": 0.135, "energy_above_hull_meV_per_atom": 135, "cohesive_energy_eV_per_atom": 1.81, "band_gap_eV": 0.0, "states_at_fermi_level_per_eV_per_atom": 0.43, "unenhanced_sommerfeld_coefficient_mJ_per_K2_per_mol_of_atoms": 1.01, "density_g_per_cm3": 11.02, "volume_Å3_per_atom": 31.07, "magnetic_order": "none", "formation_energy_with_spin_orbit_eV_per_atom": 0.136, "band_gap_with_spin_orbit_eV": 0.0, "states_at_fermi_level_with_spin_orbit_per_eV_per_atom": 0.46, "dimensions_of_bonding": 3, "is_polar": false, "nearest_neighbours_Å": {"Hg–Bi": 2.98}, "neighbours": {"Hg": "10 Bi (2 at 2.98 and 8 at 3.63 Å, the nearest two 180° apart)", "Bi": "5 Hg (1 at 2.98 and 4 at 3.63 Å) and 4 Bi at 3.28 Å"}, "lowest_mixture_of_other_formulas": [{"formula": "Bi", "share_of_atoms": 0.667}, {"formula": "Hg", "share_of_atoms": 0.333}], "energy_above_that_mixture_meV_per_atom": 135}, "structure": {"cell": {"a": 4.375, "c": 9.74}, "sites": [["Hg", "2a", 0, 0, 0], ["Bi", "4e", 0, 0, 0.3057]], "relaxed_in": "r²SCAN+rVV10", "before_relaxation": {"source": "a calculated one from the Alexandria database", "space_group": "I4/mmm", "cell": {"a": 4.293, "c": 10.056}, "sites": [["Hg", "2a", 0, 0, 0], ["Bi", "4e", 0, 0, 0.3173]]}}, "notes_on_the_results": {"notes": ["DFT reaches this structure both by itself and after a learned potential has taken the relaxation's first steps. No distortion of lower symmetry was looked for, except any that an order of spins or orbitals brings, so the crystal may be unstable against one.", "The formation energy is relative to solid Hg and rhombohedral Bi.", "Another structure of this formula, one from Alexandria in space group C2/c, lies 71 meV per atom below the crystal. That structure has a formation energy of 0.064 eV per atom and 31.1 Å³ per atom, and is listed with 6 atoms in its primitive cell. On its own mesh of k-points, that structure's gap is zero in r²SCAN+rVV10.", "No lower state came from starting with parallel spins."], "on_the_method": {"known_error": "On compounds with a large volume per atom in our tests, it missed measured formation enthalpies by 0.06 eV per atom and volumes by 1.7% on average. Its competing phases and elements may have used any of our builds. Put on one zero, their energies agreed within 0.13 meV per atom in nine of ten, but about one magnetic run in fifty ended in another state."}}, "run_times": {"relaxation_and_ground_state": ["The learned potential PET-MAD, first guess at the structure, which DFT may not use (3 atoms): 13 s on 4 vCPUs (AMD EPYC).", "r²SCAN+rVV10 single point, 8 runs (3 atoms): from 4 s (400 k-points, light settings) to 8 s (128 k-points, spin-polarised) on 4 vCPUs (AMD EPYC), summing to 49 s.", "r²SCAN+rVV10 relaxation, 3 runs (3 atoms): from 5 s (147 k-points, 3 steps) to 9 s (400 k-points, 8 steps) on 4 vCPUs (AMD EPYC), summing to 23 s.", "r²SCAN+rVV10 relaxation, 2 runs (3 atoms, 2,304 k-points): 12 s (8 steps) and 12 s (7 steps) on 16 vCPUs (AMD EPYC).", "r²SCAN+rVV10 single point with band energies (3 atoms, 512 k-points, bands at 210 k-points): 10 s on 4 vCPUs (AMD EPYC).", "r²SCAN+rVV10 single point with density of states (3 atoms, 1,728 k-points): 10 s on 4 vCPUs (AMD EPYC).", "r²SCAN+rVV10+SOC single point with density of states (3 atoms, 1,728 k-points): 17 s on 16 vCPUs (AMD EPYC).", "Together these used 18 vCPU-minutes."]}}